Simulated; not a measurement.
{"formula": "LiGa2SbO6", "space_group": "C2/c", "property": "band gap", "method": {"name": "HSE06, without phonons or spin–orbit coupling, but for the values that name the coupling", "program": "dft", "known_error": "In our tests on 31 oxides and halides of Zn, Cd, Ga, In, Ge, Sn or Sb, HSE06's gap was nearly always narrower than the measured one, by 0.55 eV on average."}, "notes": ["HSE06's band edges were sought on its k-mesh, at points where the ground state's bands lie at or near their edges, and where its own levels pointed to a narrower gap. So a place that symmetry doesn't fix is usually taken from those bands, and is only rough.", "The change that spin–orbit coupling makes to the gap is from HSE06 made self-consistent with it.", "Coordinates of k are in the reciprocal axes of the conventional cell."], "structure": {"cell": {"a": 9.571, "b": 8.987, "c": 5.2, "beta": 98.3}, "sites": [["Li", "4e", 0, 0.0854, 0.25], ["Ga", "8f", 0.1911, 0.4028, 0.2968], ["Sb", "4e", 0, 0.7405, 0.25], ["O", "8f", 0.109, 0.2549, 0.094], ["O", "8f", 0.1175, 0.1022, 0.627], ["O", "8f", 0.129, 0.4192, 0.6246]], "relaxed_in": "r²SCAN", "starting_structure": "a calculated one from the Alexandria database"}, "values": {"band_gap_eV": 3.84, "gap_type": "indirect", "valence_top_at": "near k = (0.81, 0, −0.22)", "conduction_bottom_at": "Γ", "least_direct_gap_eV": 3.89, "least_direct_gap_at": "Γ", "band_gap_with_spin_orbit_eV": 3.84, "least_direct_gap_with_spin_orbit_eV": 3.89}, "ground_state": {"method": "r²SCAN", "program": "dft", "energy_above_hull_meV_per_atom": 40, "band_gap_eV": 2.71, "band_gap_with_spin_orbit_eV": 2.71, "magnetic_order": "none"}, "run_times": {"this_property": ["HSE06 single point with band energies, 2 runs (20 atoms): 14 s (24 k-points, bands at 1 k-point) and 35 s (54 k-points, bands at 5 k-points) on 16 vCPUs (Intel Xeon).", "HSE06+SOC single point with band energies (20 atoms, 24 k-points, bands at 1 k-point): 98 s on 16 vCPUs (Intel Xeon).", "Together these used 39 vCPU-minutes."]}}